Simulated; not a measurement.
{"series": "Core levels of the products of the adsorption of oxidants on bare RuAl(110)", "what_changes": "the oxidant", "about": "These values are gathered from the members' own records, and the series may have further members that aren't given here. A pair of members is compared in the methods that have both. The methods disagree on it if two put it in opposite orders, each by more than any stated margin, and it's otherwise too close to tell if one is within that margin. Signs are counted likewise. A percentage is null where the mean size is within the margin. Agreement between methods doesn't show that they're right.", "quantities": [{"quantity": "O 1s binding energy from the Fermi level, in eV", "methods_and_checks": ["Plane-wave PAW DFT in VASP 6.6.1, as the difference of total energies with and without a core hole, corrected on a surface for the hole's periodic images. Each functional takes the same structure, which r²SCAN+rVV10 in our DFT code relaxed, mostly from a learned potential's proposal. Each element's binding energies are tied to one measured line, so the functionals' agreement on their size shows little, and it's their changes between members that test them. The runs have a frozen core, and on our test molecules r²SCAN's 2p shifts of Al, Si, P and S were on average 6 to 7% larger than all-electron PySCF's, by up to 0.6 eV, and some metals' were off by as large a share or more. A small shift whose initial- and final-state parts nearly cancel can be off by a larger one. A member with unlike atoms of an element gives the sort that its note names. Unless the quantity names an element, that atom can be of another element from one member to the next, as the one that binds comes first. Outside metals each face has its own zero, its vacuum level, so a change of binding energy between faces includes that of their potentials, and spectra wouldn't show it as it stands. Members can differ in their site and coverage, and their own records have the known errors."], "members": [{"member": "H2O2", "note": "1s of O in OH, bonded to H, and to Al and 2 Ru of the surface; its sort is unchecked against measurements", "r²SCAN": 532.29, "RPBE": 532.22, "PBEsol": 532.38}, {"member": "O2", "note": "1s of O, bonded to 2 Al and 2 Ru of the surface; its sort is unchecked against measurements", "r²SCAN": 529.71, "RPBE": 529.75, "PBEsol": 529.95}, {"member": "O3", "note": "1s of O, bonded to Al and 2 Ru of the surface; its sort is unchecked against measurements", "r²SCAN": 529.68, "RPBE": 529.78, "PBEsol": 530.0}, {"member": "N2O", "note": "1s of O, bonded to Al and 2 Ru of the surface; its sort is unchecked against measurements", "r²SCAN": 529.84, "RPBE": 529.92, "PBEsol": 530.13}], "agreement": {"margin": 0.1, "all methods": {"on_each_member's_sign": {"agree": 4, "disagree": 0}, "on_each_pair's_order": {"agree": 5, "disagree": 0, "too_close_to_tell": 1}}, "RPBE against r²SCAN": {"on_each_member's_sign": {"agree": 4, "disagree": 0}, "on_each_pair's_order": {"agree": 5, "disagree": 0, "too_close_to_tell": 1}, "mean_difference": 0.0375, "mean_absolute_difference_as_percent_of_the_mean_size": 0.0, "mean_absolute_difference_in_changes_between_members_as_percent_of_their_mean_size": 6.9}, "PBEsol against r²SCAN": {"on_each_member's_sign": {"agree": 4, "disagree": 0}, "on_each_pair's_order": {"agree": 5, "disagree": 0, "too_close_to_tell": 1}, "mean_difference": 0.235, "mean_absolute_difference_as_percent_of_the_mean_size": 0.0, "mean_absolute_difference_in_changes_between_members_as_percent_of_their_mean_size": 9.3}}}, {"quantity": "shift of the named atom's line from the free molecule's, in eV", "methods_and_checks": ["Plane-wave PAW DFT in VASP 6.6.1, as the difference of total energies with and without a core hole, corrected on a surface for the hole's periodic images. Each functional takes the same structure, which r²SCAN+rVV10 in our DFT code relaxed, mostly from a learned potential's proposal. Each element's binding energies are tied to one measured line, so the functionals' agreement on their size shows little, and it's their changes between members that test them. The runs have a frozen core, and on our test molecules r²SCAN's 2p shifts of Al, Si, P and S were on average 6 to 7% larger than all-electron PySCF's, by up to 0.6 eV, and some metals' were off by as large a share or more. A small shift whose initial- and final-state parts nearly cancel can be off by a larger one. A member with unlike atoms of an element gives the sort that its note names. Unless the quantity names an element, that atom can be of another element from one member to the next, as the one that binds comes first. Outside metals each face has its own zero, its vacuum level, so a change of binding energy between faces includes that of their potentials, and spectra wouldn't show it as it stands. Members can differ in their site and coverage, and their own records have the known errors."], "members": [{"member": "H2O2", "note": "1s of O in OH, bonded to H, and to Al and 2 Ru of the surface; counted from free H2O2's O bonded to H and O; its sort is unchecked against measurements", "r²SCAN": -3.84, "RPBE": -4.05, "PBEsol": -3.8}, {"member": "O3", "note": "1s of O, bonded to Al and 2 Ru of the surface; counted from free O3's O bonded to O; its sort is unchecked against measurements", "r²SCAN": -7.33, "RPBE": -7.22, "PBEsol": -6.98}, {"member": "N2O", "note": "1s of O, bonded to Al and 2 Ru of the surface; counted from free N2O's O bonded to N; its sort is unchecked against measurements", "r²SCAN": -7.22, "RPBE": -7.14, "PBEsol": -6.89}], "agreement": {"margin": 0.1, "all methods": {"on_each_member's_sign": {"agree": 3, "disagree": 0}, "on_each_pair's_order": {"agree": 2, "disagree": 0, "too_close_to_tell": 1}}, "RPBE against r²SCAN": {"on_each_member's_sign": {"agree": 3, "disagree": 0}, "on_each_pair's_order": {"agree": 2, "disagree": 0, "too_close_to_tell": 1}, "mean_difference": -0.00667, "mean_absolute_difference_as_percent_of_the_mean_size": 2.2, "mean_absolute_difference_in_changes_between_members_as_percent_of_their_mean_size": 9.2}, "PBEsol against r²SCAN": {"on_each_member's_sign": {"agree": 3, "disagree": 0}, "on_each_pair's_order": {"agree": 2, "disagree": 0, "too_close_to_tell": 1}, "mean_difference": 0.24, "mean_absolute_difference_as_percent_of_the_mean_size": 3.9, "mean_absolute_difference_in_changes_between_members_as_percent_of_their_mean_size": 8.9}}}, {"quantity": "shift from the substrate's own line, of a surface atom that the species has changed, in eV", "methods_and_checks": ["Plane-wave PAW DFT in VASP 6.6.1, as the difference of total energies with and without a core hole, corrected on a surface for the hole's periodic images. Each functional takes the same structure, which r²SCAN+rVV10 in our DFT code relaxed, mostly from a learned potential's proposal. Each element's binding energies are tied to one measured line, so the functionals' agreement on their size shows little, and it's their changes between members that test them. The runs have a frozen core, and on our test molecules r²SCAN's 2p shifts of Al, Si, P and S were on average 6 to 7% larger than all-electron PySCF's, by up to 0.6 eV, and some metals' were off by as large a share or more. A small shift whose initial- and final-state parts nearly cancel can be off by a larger one. A member with unlike atoms of an element gives the sort that its note names. Unless the quantity names an element, that atom can be of another element from one member to the next, as the one that binds comes first. Outside metals each face has its own zero, its vacuum level, so a change of binding energy between faces includes that of their potentials, and spectra wouldn't show it as it stands. Members can differ in their site and coverage, and their own records have the known errors."], "members": [{"member": "H2O2", "note": "3d5/2 of surface Ru bonded to 6 Al and 4 Ru, and to O of the species; its sort is unchecked against measurements", "r²SCAN": -0.01, "RPBE": -0.03, "PBEsol": -0.02}, {"member": "O2", "note": "2p3/2 of surface Al bonded to 6 Ru, and to 2 O of the species; its sort is unchecked against measurements", "r²SCAN": 0.85, "RPBE": 0.8, "PBEsol": 0.77}, {"member": "O3", "note": "3d5/2 of surface Ru bonded to 6 Al and 4 Ru, and to O of the species; its sort is unchecked against measurements", "r²SCAN": 0.35, "RPBE": 0.31, "PBEsol": 0.31}, {"member": "N2O", "note": "3d5/2 of surface Ru bonded to 6 Al and 4 Ru, and to N of the species; its sort is unchecked against measurements", "r²SCAN": 0.47, "RPBE": 0.44, "PBEsol": 0.43}], "agreement": {"margin": 0.1, "all methods": {"on_each_member's_sign": {"agree": 3, "disagree": 0, "too_close_to_tell": 1}, "on_each_pair's_order": {"agree": 6, "disagree": 0}}, "RPBE against r²SCAN": {"on_each_member's_sign": {"agree": 3, "disagree": 0, "too_close_to_tell": 1}, "on_each_pair's_order": {"agree": 6, "disagree": 0}, "mean_difference": -0.035, "mean_absolute_difference_as_percent_of_the_mean_size": 8.3, "mean_absolute_difference_in_changes_between_members_as_percent_of_their_mean_size": 3.7}, "PBEsol against r²SCAN": {"on_each_member's_sign": {"agree": 3, "disagree": 0, "too_close_to_tell": 1}, "on_each_pair's_order": {"agree": 6, "disagree": 0}, "mean_difference": -0.0425, "mean_absolute_difference_as_percent_of_the_mean_size": 10.1, "mean_absolute_difference_in_changes_between_members_as_percent_of_their_mean_size": 7.8}}}]}